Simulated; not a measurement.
{"formula": "Ca3Cu3(PO4)4", "space_group": "P2_1/c", "property": "orbital make-up of the electronic states", "method": {"name": "r²SCAN+U (U = 3 eV on Cu), with Löwdin's projections of the states", "program": "our DFT code", "known_error": "In our tests on eleven compounds of Cr to Ni, VASP's U, which acts on other orbitals than our DFT code's, gave the d states 1 to 9 points more of the valence edge, in one made the lowest empty state another band's, and moved the d states' centre up by up to 0.4 eV and the anion's p down by up to 0.6 in the five where those were compared, while another choice of orbitals often changes a share by 10 to 60% of itself."}, "notes": ["Our DFT code projects the states on free atoms' orbitals, made orthogonal by Löwdin's method, and our own script averages over energy, so counts and shares are approximate.", "A shell's centre is the mean energy of the middle 80% of its filled states, over all its element's atoms, and its marks are the means around their 10% and 90% points. Its count includes its share of the bonds, so a formally empty shell has one too.", "What a shell has below the lowest energy that is counted, as in the 2s bands of N, O and F, is left out, so its count can be short.", "Energies are from the valence-band top, and states are counted down to −12 eV. A shell may have gaps between its marks, so its centre is a mean and needn't be a level. Weight in a distant band can pull a mark far out, and the centre too.", "The U lowers the filled states of the shell that it acts on and raises the empty ones, so these figures depend on its size.", "The shares of the highest filled and the lowest empty state are means over any states that are degenerate with them. Those within 0.3 eV can differ, since a flatter band nearby can outweigh that state.", "The rest of the states lies in shells that aren't named, such as most elements' outer s, or in no orbital, as between the atoms. Most metals' empty p shells aren't projected on, so their neighbours' counts and shares take in part of that weight.", "The empty d shell of Ca is projected on for the shares, and not for the counts.", "The d shell of Ca is wide enough to take in part of the neighbours' states, so its weight in the filled states can be too high.", "The remaining notes are on the crystal's structure and ground state.", "In our tests on ten oxides and oxychlorides of divalent Cu, the gap in r²SCAN with a U missed measured ones by 0.4 eV on average, and was from 1.0 too narrow to 0.4 too wide.", "r²SCAN+U can choose the wrong magnetic order, or give one to a crystal that really has none."], "caution": "The crystal's structure or ground state is in some doubt; see the notes after the results.", "values": {"filled_shells": {"Cu 3d": {"electrons_per_atom": 9.2, "centre_eV": -3.32, "lower_mark_eV": -5.6, "upper_mark_eV": -1.4}, "P 3p": {"electrons_per_atom": 1.0, "centre_eV": -5.11, "lower_mark_eV": -6.6, "upper_mark_eV": -2.5}, "O 2p": {"electrons_per_atom": 5.1, "centre_eV": -2.96, "lower_mark_eV": -6.5, "upper_mark_eV": -0.6}}, "shares_within_0.3_eV_of_the_valence_band_top_percent": {"O 2p": 84, "Cu 3d": 13, "Ca 3d": 1, "the rest": 2}, "shares_within_0.3_eV_of_the_conduction_band_bottom_percent": {"Cu 3d": 69, "O 2p": 24, "P 3p": 1, "the rest": 6}, "shares_of_the_highest_filled_state_percent": {"O 2p": 79, "Cu 3d": 20, "the rest": 2}, "shares_of_the_lowest_empty_state_percent": {"Cu 3d": 67, "O 2p": 25, "P 3p": 2, "the rest": 6}, "other_spins_edge_below_the_valence_band_top_eV": 0.08, "other_spins_edge_above_the_conduction_band_bottom_eV": 0.04, "top_and_bottom_have_opposite_spins": true}, "structure": {"cell": {"a": 8.92, "b": 4.903, "c": 16.572, "beta": 118.36}, "sites": [["Ca", "2a", 0, 0, 0], ["Ca", "4e", 0.3043, 0.0383, 0.2653], ["Cu", "2d", 0.5, 0, 0.5], ["Cu", "4e", 0.2026, 0.5252, 0.3803], ["P", "4e", 0.034, 0.5155, 0.1597], ["P", "4e", 0.4377, 0.5087, 0.5941], ["O", "4e", 0.0317, 0.6731, 0.6431], ["O", "4e", 0.0909, 0.1442, 0.601], ["O", "4e", 0.1426, 0.5724, 0.8532], ["O", "4e", 0.1738, 0.0385, 0.7605], ["O", "4e", 0.2637, 0.5531, 0.509], ["O", "4e", 0.4286, 0.1912, 0.9178], ["O", "4e", 0.4362, 0.5967, 0.681], ["O", "4e", 0.5009, 0.7101, 0.8994]], "relaxed_in": "r²SCAN+U (U = 3 eV on Cu)", "starting_structure": "a measured one from the Crystallography Open Database"}, "ground_state": {"method": "r²SCAN+U", "program": "our DFT code", "energy_above_hull_meV_per_atom": 0, "magnetic_order": "ferrimagnetic", "kind_of_order_is_decided_in_this_method": false}, "notes_on_the_results": {"notes": ["The remaining notes are on the crystal's structure and ground state.", "The magnetic order is undecided, since the lowest states are too close to rank with confidence.", "The electrons with a U may settle in several states, and this is the lowest that a search found in this cell."]}, "run_times": {"this_property": ["Our DFT code, r²SCAN+U single point with density of states, 2 runs (52 atoms, 45 k-points, 336-point k-mesh for the density of states, spin-polarised): 5.3 to 5.4 min each on 16 vCPUs (AMD EPYC).", "Of these, the runs added for the analysis of the shells (methods run: r²SCAN+U) used 86 vCPU-minutes.", "Of these, the runs added for the analysis of the band edges (methods run: r²SCAN+U) used 86 vCPU-minutes.", "A calculation may also rest on runs that weren't added for it."]}}